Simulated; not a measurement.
{"formula": "HfZr6In", "space_group": "P4/mmm", "property": "relaxed structure and formation energy", "method": {"name": "r²SCAN", "program": "dft", "known_error": "On alloys and other crystals with few anions or none in our tests, it missed measured formation enthalpies by 0.05 eV per atom and volumes by 1.5% on average. Its competing phases and elements may have used any of our builds. Put on one zero, their energies agreed within 0.13 meV per atom in nine of ten, but about one magnetic run in fifty ended in another state."}, "notes": ["A learned potential took the relaxation's first steps, and DFT finished it. No distortion of lower symmetry was looked for, except any that an order of spins or orbitals brings, so the crystal may be unstable against one.", "The values with spin–orbit coupling rest on a further run, with no atom moved. All the others leave it out.", "The hull is built from a list of measured and predicted phases of these elements, in the same method. Most of those were relaxed by a learned potential and then loosely by DFT, which in a few left the potential's cell as it was.", "In our tests the cohesive energies of 22 transition metals missed by 0.4 eV per atom on average, and a compound carries its elements' errors in proportion.", "The states at the Fermi level are averaged over about 0.1 eV.", "A label such as Zr1 counts that element's sites, in the structure's order.", "The formation energy is relative to hcp Hf, ω-Zr (lower in r²SCAN than its usual form) and tetragonal In.", "Our list of phases has no other structure of this formula, so none was compared."], "structure": {"cell": {"a": 4.476, "c": 9.126}, "sites": [["Hf", "1a", 0, 0, 0], ["Zr", "1c", 0.5, 0.5, 0], ["Zr", "1d", 0.5, 0.5, 0.5], ["Zr", "4i", 0, 0.5, 0.248], ["In", "1b", 0, 0, 0.5]], "relaxed_in": "r²SCAN", "before_relaxation": {"source": "a calculated one from the Alexandria database", "space_group": "P4/mmm", "cell": {"a": 4.482, "c": 9.101}, "sites": [["Hf", "1a", 0, 0, 0], ["Zr", "1c", 0.5, 0.5, 0], ["Zr", "1d", 0.5, 0.5, 0.5], ["Zr", "4i", 0, 0.5, 0.2471], ["In", "1b", 0, 0, 0.5]]}}, "values": {"formation_energy_eV_per_atom": -0.11, "energy_above_hull_meV_per_atom": 50, "cohesive_energy_eV_per_atom": 5.47, "band_gap_eV": 0.0, "states_at_fermi_level_per_eV_per_atom": 1.19, "unenhanced_sommerfeld_coefficient_mJ_per_K2_per_mol_of_atoms": 2.82, "density_g_per_cm3": 7.64, "volume_Å3_per_atom": 22.85, "magnetic_order": "none", "formation_energy_with_spin_orbit_eV_per_atom": -0.113, "band_gap_with_spin_orbit_eV": 0.0, "states_at_fermi_level_with_spin_orbit_per_eV_per_atom": 1.18, "dimensions_of_bonding": 3, "is_polar": false, "nearest_neighbours_Å": {"Hf–Zr": 3.16, "Zr–In": 3.16, "Zr–Zr": 3.16}, "neighbours": {"Hf": "12 Zr (4 at 3.16 and 8 at 3.18 Å) [cuboctahedron]", "Zr1": "4 Hf at 3.16 Å and 8 Zr at 3.18 Å [cuboctahedron]", "Zr2": "4 In at 3.16 Å and 8 Zr at 3.21 Å [cuboctahedron]", "Zr3": "8 Zr (4 at 3.16, 2 at 3.18 and 2 at 3.21 Å), 2 Hf at 3.18 Å and 2 In at 3.21 Å [cuboctahedron]", "In": "12 Zr (4 at 3.16 and 8 at 3.21 Å) [cuboctahedron]"}, "lowest_mixture_of_other_formulas": [{"formula": "Zr3In", "space_group": "Pm-3m", "share_of_atoms": 0.5, "formation_energy_eV_per_atom": -0.298, "structure_is_from": "the Materials Project"}, {"formula": "HfZr2", "space_group": "P6/mmm", "share_of_atoms": 0.375, "formation_energy_eV_per_atom": -0.03, "structure_is_from": "OQMD"}, {"formula": "Zr", "share_of_atoms": 0.125}], "energy_above_that_mixture_meV_per_atom": 50}, "notes_on_the_results": {"notes": ["No lower state came from starting with parallel or opposed spins."]}, "run_times": {"relaxation_and_ground_state": ["The learned potential PET-MAD, first guess at the structure, which DFT may not use (8 atoms): 11 s on 4 vCPUs (AMD EPYC).", "r²SCAN single point, 18 runs: from 11 s (8 atoms, 200 k-points, light settings) to 53 s (16 atoms, 98 k-points, spin-polarised, light settings) on 4 vCPUs (Intel Xeon), summing to 8.1 min.", "r²SCAN single point (16 atoms, 128 k-points, spin-polarised, light settings): 27 s on 16 vCPUs (Intel Xeon).", "r²SCAN relaxation (8 atoms, 196 k-points, 5 steps): 24 s on 4 vCPUs (Intel Xeon).", "r²SCAN single point with band energies (8 atoms, 294 k-points, bands at 126 k-points): 28 s on 4 vCPUs (Intel Xeon).", "r²SCAN single point with density of states (8 atoms, 128 k-points, 1,024-point k-mesh for the density of states): 23 s on 4 vCPUs (Intel Xeon).", "r²SCAN+SOC single point with density of states (8 atoms, 128 k-points, 1,024-point k-mesh for the density of states): 23 s on 16 vCPUs (Intel Xeon).", "Together these used 52 vCPU-minutes."]}}